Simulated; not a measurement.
{"formula": "C9H8N2S5", "space_group": "P-1", "property": "orbital make-up of the electronic states", "method": {"name": "r²SCAN+rVV10, with Löwdin's projections of the states", "program": "our DFT code", "known_error": "In our tests on 61 crystals, our DFT code and VASP agreed within 0.05 eV on a centre and 1 point on a share nine times in ten, but another choice of orbitals often changes a share by 10 to 60% of itself, and typically moves a centre by 0.1 eV, or by 0.3 for an early metal's d and 0.7 for a metal's p."}, "notes": ["Our DFT code projects the states on free atoms' orbitals, made orthogonal by Löwdin's method, and our own script averages over energy, so counts and shares are approximate.", "A shell's centre is the mean energy of the middle 80% of its filled states, over all its element's atoms, and its marks are the means around their 10% and 90% points. Its count includes its share of the bonds, so a formally empty shell has one too.", "Energies are from the valence-band top, and states are counted down to −12 eV. A shell may have gaps between its marks, so its centre is a mean and needn't be a level. Weight in a distant band can pull a mark far out, and the centre too.", "The shares of the highest filled and the lowest empty state are means over any states that are degenerate with them. Those within 0.3 eV can differ, since a flatter band nearby can outweigh that state.", "The rest of the states lies in shells that aren't named, such as most elements' outer s, or in no orbital, as between the atoms.", "The remaining notes are on the crystal's structure and ground state.", "In a crystal of molecules, the gap in r²SCAN+rVV10 was typically 35 to 45% narrower than by G₀W₀ in our tests."], "caution": "Some of these results are doubtful; see the notes after them.", "structure": {"cell": {"a": 7.959, "b": 8.876, "c": 9.328, "alpha": 91.25, "beta": 112, "gamma": 92.17}, "sites": [["C", "2i", 0.0257, 0.4128, 0.2665], ["C", "2i", 0.0457, 0.244, 0.2457], ["C", "2i", 0.1235, 0.558, 0.6853], ["C", "2i", 0.244, 0.1727, 0.8303], ["C", "2i", 0.3344, 0.383, 0.0239], ["C", "2i", 0.3402, 0.1749, 0.5063], ["C", "2i", 0.3708, 0.862, 0.2913], ["C", "2i", 0.3999, 0.2579, 0.9605], ["C", "2i", 0.4375, 0.1158, 0.6488], ["H", "2i", 0.0012, 0.4664, 0.1564], ["H", "2i", 0.0832, 0.8107, 0.8299], ["H", "2i", 0.1429, 0.225, 0.191], ["H", "2i", 0.1498, 0.4663, 0.3517], ["H", "2i", 0.1447, 0.1229, 0.8727], ["H", "2i", 0.1738, 0.2468, 0.7371], ["H", "2i", 0.4656, 0.1813, 0.0533], ["H", "2i", 0.5023, 0.3026, 0.9185], ["N", "2i", 0.2436, 0.5358, 0.648], ["N", "2i", 0.2776, 0.4813, 0.0725], ["S", "2i", 0.1081, 0.1419, 0.4229], ["S", "2i", 0.2161, 0.92, 0.128], ["S", "2i", 0.2904, 0.7604, 0.4104], ["S", "2i", 0.325, 0.0161, 0.7499], ["S", "2i", 0.4597, 0.2774, 0.4182]], "relaxed_in": "r²SCAN+rVV10", "starting_structure": "a measured one from the Crystallography Open Database"}, "values": {"filled_shells": {"C 2p": {"electrons_per_atom": 2.7, "centre_eV": -5.54, "lower_mark_eV": -9.1, "upper_mark_eV": -2.7}, "H 1s": {"electrons_per_atom": 0.7, "centre_eV": -5.91, "lower_mark_eV": -10.1, "upper_mark_eV": -3.0}, "N 2p": {"electrons_per_atom": 3.5, "centre_eV": -3.57, "lower_mark_eV": -5.0, "upper_mark_eV": -2.8}, "S 3p": {"electrons_per_atom": 3.9, "centre_eV": -2.99, "lower_mark_eV": -7.0, "upper_mark_eV": -0.2}}, "shares_within_0.3_eV_of_the_valence_band_top_percent": {"S 3p": 87, "C 2p": 9, "the rest": 3}, "shares_within_0.3_eV_of_the_conduction_band_bottom_percent": {"C 2p": 46, "S 3p": 46, "H 1s": 1, "the rest": 7}, "shares_of_the_highest_filled_state_percent": {"S 3p": 82, "C 2p": 15, "the rest": 2}, "shares_of_the_lowest_empty_state_percent": {"C 2p": 47, "S 3p": 46, "the rest": 6}}, "ground_state": {"method": "r²SCAN+rVV10", "program": "our DFT code", "energy_above_hull_meV_per_atom": 276, "magnetic_order": "none"}, "notes_on_the_results": {"notes": ["What a shell has below the lowest energy that is counted, as in the 2s bands of N, O and F, is left out, so its count can be short. That limit may run through a band here, so the marks and centres of H 1s may depend on it."]}, "run_times": {"this_property": ["Our DFT code, r²SCAN+rVV10 single point with density of states (48 atoms, 36 k-points, 392-point k-mesh for the density of states): 4.2 min on 16 vCPUs (Intel Xeon)."]}}